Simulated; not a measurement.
{"formula": "KAlP4O12", "space_group": "C2/m", "property": "electric field gradients and quadrupole couplings", "method": {"name": "r²SCAN", "program": "dft", "known_error": "In our tests on 74 crystals, 83 quadrupole couplings of various elements lay typically 10% from the measured ones, and within 25% four times in five, though small ones can be far off."}, "notes": ["The gradients are for atoms at rest. Vzz is the tensor's principal value of largest size. A coupling is the size of eQVzz/h, for the isotope's tabulated quadrupole moment Q (Stone, IAEA, INDC(NDS)-0833, 2021). A site's number counts its element's sites in the structure's order.", "The remaining notes are on the crystal's structure and ground state.", "The gap in r²SCAN is typically 20 to 30% too narrow, by our tests."], "values": {"sites": {"K": {"Vzz_1e21_V_per_m2": 0.94, "asymmetry": 0.7, "isotope": "39K", "quadrupole_coupling_size_MHz": 1.36, "highest_NQR_line_MHz": 0.737}, "Al": {"Vzz_1e21_V_per_m2": -1.0, "asymmetry": 0.55, "Vzz_axis": "at 15° to its shortest bond (to O)", "isotope": "27Al", "quadrupole_coupling_size_MHz": 3.54, "highest_NQR_line_MHz": 1.01}, "P1": {"Vzz_1e21_V_per_m2": -7.86, "asymmetry": 0.46}, "P2": {"Vzz_1e21_V_per_m2": -6.26, "asymmetry": 0.49}, "O1": {"Vzz_1e21_V_per_m2": 12.9, "asymmetry": 0.58, "isotope": "17O", "quadrupole_coupling_size_MHz": 8.01, "highest_NQR_line_MHz": 2.27}, "O2": {"Vzz_1e21_V_per_m2": 14.3, "asymmetry": 0.38, "isotope": "17O", "quadrupole_coupling_size_MHz": 8.83, "highest_NQR_line_MHz": 2.58}, "O3": {"Vzz_1e21_V_per_m2": 7.39, "asymmetry": 0.22, "isotope": "17O", "quadrupole_coupling_size_MHz": 4.57, "highest_NQR_line_MHz": 1.36}, "O4": {"Vzz_1e21_V_per_m2": 13.5, "asymmetry": 0.36, "isotope": "17O", "quadrupole_coupling_size_MHz": 8.38, "highest_NQR_line_MHz": 2.45}, "O5": {"Vzz_1e21_V_per_m2": 9.85, "asymmetry": 0.36, "isotope": "17O", "quadrupole_coupling_size_MHz": 6.1, "highest_NQR_line_MHz": 1.79}, "O6": {"Vzz_1e21_V_per_m2": 9.61, "asymmetry": 0.24, "isotope": "17O", "quadrupole_coupling_size_MHz": 5.95, "highest_NQR_line_MHz": 1.76}, "O7": {"Vzz_1e21_V_per_m2": 9.58, "asymmetry": 0.28, "isotope": "17O", "quadrupole_coupling_size_MHz": 5.93, "highest_NQR_line_MHz": 1.75}}}, "structure": {"cell": {"a": 16.679, "b": 12.236, "c": 5.076, "beta": 100.49}, "sites": [["K", "4i", 0.0914, 0, 0.749], ["Al", "4e", 0.25, 0.25, 0], ["P", "8j", 0.0779, 0.2237, 0.1644], ["P", "8j", 0.1907, 0.3787, 0.4703], ["O", "4g", 0, 0.2862, 0], ["O", "4i", 0.3393, 0, 0.6005], ["O", "8j", 0.0546, 0.1224, 0.2854], ["O", "8j", 0.1073, 0.3155, 0.3885], ["O", "8j", 0.1405, 0.2168, 0.9858], ["O", "8j", 0.2198, 0.37, 0.7644], ["O", "8j", 0.2498, 0.3459, 0.2949]], "relaxed_in": "r²SCAN", "starting_structure": "a measured one from the Crystallography Open Database"}, "ground_state": {"method": "r²SCAN", "program": "dft", "energy_above_hull_meV_per_atom": 0, "magnetic_order": "none"}, "notes_on_the_results": {"notes": ["By Löwdin's projections, Al's p orbital along the axis of Vzz holds 0.41 electrons, and the two across it 0.41 each on average. These counts move charge from anions to cations, so they compare only between sites with like neighbours, and to about 0.03 electron. In our tests an imbalance of under 0.2 electron followed the gradient poorly."]}, "run_times": {"this_property": ["r²SCAN single point with electric field gradients (36 atoms, 81 k-points): 12 s on 16 vCPUs (AMD EPYC).", "r²SCAN single point (36 atoms, 81 k-points): 24 s on 16 vCPUs (AMD EPYC).", "Together these used 9.6 vCPU-minutes."]}}